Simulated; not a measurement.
{"formula": "NaMn(CO3)(PO4)", "space_group": "P2_1", "property": "effective masses", "method": {"name": "r²SCAN+U without spin–orbit coupling or phonons, as the bare bands' conductivity masses, averaged over each edge's carriers at 300 K", "program": "The DFT code and BoltzTraP2 26.3.1"}, "notes": ["A carrier's mass is the harmonic mean over directions.", "The distance to the next band is the least at one k-point, among the states within 0.1 eV of the edge.", "The moments are held in their order, which a real crystal may have lost at 300 K. Another order, even of nearly the same energy, can halve or double a heavy mass.", "Values are capped at 50 mₑ. A heavier mass is only rough, and the interpolation's noise can make it far too light.", "These masses can depend strongly on the U, and with the same U two codes differed by a quarter in one of our tests. Real carriers in such a crystal may hop as small polarons, which are left out.", "The remaining notes are on the crystal's structure and ground state.", "In our tests on oxides, the gap in r²SCAN with a U missed measured ones by 0.5 eV on average, and was about as often too wide as too narrow.", "r²SCAN+U can choose the wrong magnetic order, or give one to a crystal that really has none."], "caution": "Some of these results are doubtful; see the notes after them.", "values": {"electron_mass_mₑ": 2.5, "electron_masses_by_direction_mₑ": {"along b": 0.87, "along a": 39, "normal to the ab plane": "over 50"}, "electron_density_of_states_mass_mₑ": 7.8, "effective_density_of_conduction_states_at_300_K_per_cm3": 5.5e+20, "distance_to_the_next_conduction_band_of_its_spin_eV": 0.06, "hole_mass_mₑ": 6.4, "hole_masses_by_direction_mₑ": {"along b": 2.5, "at 29° from [10−1]": 21, "at 2° from [101]": 40}, "hole_density_of_states_mass_mₑ": 9.1, "effective_density_of_valence_states_at_300_K_per_cm3": 6.9e+20, "distance_to_the_next_valence_band_of_its_spin_eV": 0.0}, "structure": {"cell": {"a": 5.067, "b": 6.144, "c": 9.048, "beta": 88.14}, "sites": [["Na", "2a", 0.1951, 0, 0.2806], ["Mn", "2a", 0.2332, 0.1901, 0.8442], ["C", "2a", 0.3478, 0.1905, 0.5899], ["P", "2a", 0.2893, 0.6953, 0.9346], ["O", "2a", 0.105, 0.1966, 0.6472], ["O", "2a", 0.1224, 0.7018, 0.0778], ["O", "2a", 0.2238, 0.4994, 0.8363], ["O", "2a", 0.2299, 0.8881, 0.8336], ["O", "2a", 0.4079, 0.1784, 0.4592], ["O", "2a", 0.4154, 0.1873, 0.0275], ["O", "2a", 0.5153, 0.1969, 0.6991]], "relaxed_in": "r²SCAN+U (U = 1.7 eV on Mn)", "starting_structure": "a calculated one from the Materials Project"}, "ground_state": {"method": "r²SCAN+U", "program": "dft", "energy_above_hull_meV_per_atom": 13, "magnetic_order": "antiferromagnetic"}, "notes_on_the_results": {"notes": ["Electrons: 0.87 mₑ along b, 39.1 along a and 920 normal to the ab plane, with a harmonic mean of 2.55. Their density-of-states mass, with all bands and valleys, is 7.82 mₑ. At the edge's own wavevector, the next band of its spin lies 0.14 eV higher. Among the states within 0.1 eV of the edge, that vertical distance falls to about 0.06 eV.", "The magnetic cell is twice as large as the crystal's primitive cell. That folds the bands, so the next band can be the same one, brought from another wavevector.", "The remaining notes are on the crystal's structure and ground state.", "The crystal's relaxation moved far from the starting structure.", "Another structure of this formula, one from the Materials Project in space group P-1, lies 6 meV per atom below the crystal.", "In rougher runs, whose k-points may differ, another magnetic order lies only 0.9 meV per Mn above the one that is given, and has a gap in r²SCAN+U that is about 0.3 eV narrower."], "on_the_method": {"known_error": "We have no test on magnets or on bands as narrow as its holes', whose masses depend strongly on the functional and the U, and whose real carriers often hop as small polarons."}}, "run_times": {"this_property": ["r²SCAN+U single point with band energies, 6 runs (44 atoms, 64 k-points, spin-polarised): from 2.1 min (bands at 1 k-point) to 20 min (bands at 320 k-points) on 16 vCPUs (Intel Xeon), summing to 52 min.", "BoltzTraP2, band interpolation and Boltzmann transport (44 atoms, 26 bands, 581 irreducible k-points): 8 s on 4 vCPUs (AMD EPYC).", "Together these used 14 vCPU-hours."]}}